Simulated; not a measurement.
{"formula": "Na2SO4·8H2O", "space_group": "P-1", "property": "band gap", "method": {"name": "HSE06, without phonons or spin–orbit coupling, but for the values that name the coupling", "program": "dft"}, "notes": ["Coordinates of k are in the reciprocal axes of the conventional cell."], "values": {"band_gap_eV": 7.22, "gap_type": "direct", "valence_top_at": "Γ", "conduction_bottom_at": "Γ", "least_direct_gap_eV": 7.22, "band_gap_with_spin_orbit_eV": 7.22}, "structure": {"cell": {"a": 7.857, "b": 8.042, "c": 8.196, "alpha": 85.75, "beta": 85.96, "gamma": 88.37}, "sites": [["Na", "1a", 0, 0, 0], ["Na", "1f", 0.5, 0, 0.5], ["Na", "2i", 0.1353, 0.5915, 0.8183], ["H", "2i", 0.0567, 0.6631, 0.508], ["H", "2i", 0.1132, 0.4024, 0.4046], ["H", "2i", 0.1252, 0.2526, 0.7129], ["H", "2i", 0.1369, 0.1176, 0.456], ["H", "2i", 0.1661, 0.9219, 0.6911], ["H", "2i", 0.1681, 0.9443, 0.391], ["H", "2i", 0.2034, 0.3094, 0.1012], ["H", "2i", 0.2502, 0.2409, 0.9345], ["H", "2i", 0.3021, 0.9147, 0.8178], ["H", "2i", 0.3084, 0.3097, 0.6407], ["H", "2i", 0.4003, 0.0918, 0.1501], ["H", "2i", 0.4178, 0.6605, 0.454], ["H", "2i", 0.4419, 0.6507, 0.9153], ["H", "2i", 0.4643, 0.9092, 0.1698], ["H", "2i", 0.4896, 0.3307, 0.3867], ["H", "2i", 0.4935, 0.4835, 0.8376], ["S", "2i", 0.2124, 0.6688, 0.204], ["O", "2i", 0.0323, 0.3116, 0.4069], ["O", "2i", 0.1075, 0.8236, 0.2147], ["O", "2i", 0.1322, 0.5499, 0.1059], ["O", "2i", 0.1837, 0.8838, 0.805], ["O", "2i", 0.1962, 0.0104, 0.48], ["O", "2i", 0.2199, 0.3226, 0.7305], ["O", "2i", 0.2286, 0.5909, 0.374], ["O", "2i", 0.2284, 0.2048, 0.0512], ["O", "2i", 0.3866, 0.7077, 0.1301], ["O", "2i", 0.4413, 0.5938, 0.8144], ["O", "2i", 0.4843, 0.2895, 0.5027], ["O", "2i", 0.4884, 0.0206, 0.2009]], "relaxed_in": "r²SCAN+rVV10", "starting_structure": "a calculated one from the Materials Project"}, "ground_state": {"method": "r²SCAN+rVV10", "program": "dft", "energy_above_hull_meV_per_atom": 0, "band_gap_eV": 5.9, "magnetic_order": "none"}, "notes_on_the_results": {"notes": ["The valence bands are as high at a point near k = (0.16, −0.01, 0.22), to within 0.01 eV.", "Spin–orbit coupling doesn't change the gap in r²SCAN on this structure, and so is taken not to change HSE06's."], "on_the_method": {"known_error": "In our tests on 19 crystals other than halides to which it gave over 6 eV, HSE06 missed the measured gap, mostly an edge of absorption, by 0.65 eV on average, and was usually too narrow."}}, "run_times": {"this_property": ["HSE06 single point with band energies (62 atoms, 12 k-points, bands at 7 k-points): 57 s on 16 vCPUs (AMD EPYC).", "r²SCAN single point, 2 runs (62 atoms): 13 s (3×3×3 k-mesh) and 24 s (90 k-points) on 16 vCPUs (AMD EPYC).", "r²SCAN single point with band energies, 2 runs (62 atoms, 3×3×3 k-mesh): 16 s (bands at 37 k-points) and 32 s (bands at 89 k-points) on 16 vCPUs (AMD EPYC).", "r²SCAN+SOC single point with band energies (62 atoms, 3×3×3 k-mesh, with a search for the band edges over many further k-points): 41 s on 16 vCPUs (AMD EPYC).", "Together these used 49 vCPU-minutes.", "Of these, the runs added for a study of the band edges with spin–orbit coupling (methods run: r²SCAN, r²SCAN+SOC) used 34 vCPU-minutes.", "A calculation may also rest on runs that weren't added for it."]}}